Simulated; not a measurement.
{"series": "Wet etching by H₂SO₅, as an oxidant, with 3 further water molecules: Ge–H, with H or GeH₃ on the centre", "what_changes": "the number of GeH₃ groups on the centre", "about": "These values are gathered from the members' own records, and the series may have further members that aren't given here. A pair of members is compared in the methods that have both. The methods disagree on it if two put it in opposite orders, each by more than any stated margin, and it's otherwise too close to tell if one is within that margin. Signs are counted likewise. A percentage is null where the mean size is within the margin. Agreement between methods doesn't show that they're right.", "quantities": [{"quantity": "the free-energy barrier at 25 °C, in kJ/mol, as the largest rise from the separate reactants, their complex or an intermediate", "methods_and_checks": ["Each cluster is a free molecule, whose name gives the bond that breaks after a dash, or as atoms 1 and 2 of its SMILES, and one step's rate isn't a film's etch rate. The functionals' values are def2-TZVPD single points by PySCF 2.15.1, in SMD water unless another continuum is named, on B3LYP-D4's structures, which a learned potential proposed, and with B3LYP-D4's vibrations. Any CCSD(T) is Psi4 1.11's DLPNO, with MP2's correction to the basis limit and ωB97M-V's solvation. The separate reactants are the cluster alone, and the etchant with its waters, each at 1 mol/L but for water, which is pure. Every method's barrier is along the path whose top is the lowest found by ωB97M-V, though it may start from a minimum beside that path, and every method's highest free energy is on that same path, which needn't be the lowest by the other methods. These calculations missed their check against measurements. ωB97M-V's barriers are 13 kJ/mol (17%) off on average for molecules in water, and order 49 of 53 clearly different pairs rightly, but its differences are about as far off as the measured ones are large. Against films' etch rates it's 27 kJ/mol (30%) off for Si, Ge and their compounds, and 44 (54%) too low for metals' oxides. It orders only 24 of 35 clear pairs of films rightly, and wrongly makes nitride faster than silica in dilute HF, and Ge slower than Si in H₂O₂.", "In our oxidations by peroxides, ωB97M-V is on average 14 kJ/mol (about 12% of the barrier) above CCSD(T) at 100 highest saddles whose O–O is over 1.7 Å, by up to 49, but on average level with it at 292 shorter ones. So a barrier with a long O–O is probably too high, and its choice between two mechanisms with unlike O–O lengths is unreliable.", "The products' complex is the lowest oxidised form that was found, which may lie further steps beyond the last saddle.", "The etchant's parts start together, and the cost of bringing them together from a dilute bath is left out."], "members": [{"member": "GeH₃–H", "note": "Oxidation in one step. Its zero leaves out the coming together of HSO₅⁻ and H₃O⁺ from a dilute bath, whose free energy is +20 kJ/mol by ωB97M-V at 1 mol/L, from three waters round each. Its record lists a doubt.", "ωB97M-V": 132.0, "PBE0-D3(BJ)": 96.9, "r²SCAN-D4": 65.8, "LC-ωPBE-D3(BJ)": 147.0, "ωB97M-V in C-PCM": 154.8}, {"member": "GeH₂(GeH₃)–H", "note": "Oxidation in one step. Its zero leaves out the coming together of HSO₅⁻ and H₃O⁺ from a dilute bath, whose free energy is +20 kJ/mol by ωB97M-V at 1 mol/L, from three waters round each. Its record lists a doubt.", "ωB97M-V": 125.2, "PBE0-D3(BJ)": 90.7, "r²SCAN-D4": 61.7, "LC-ωPBE-D3(BJ)": 138.6, "ωB97M-V in C-PCM": 154.4}, {"member": "GeH(GeH₃)₂–H", "note": "Oxidation in one step. Its zero leaves out the coming together of HSO₅⁻ and H₃O⁺ from a dilute bath, whose free energy is +20 kJ/mol by ωB97M-V at 1 mol/L, from three waters round each. Its record lists a doubt.", "ωB97M-V": 123.0, "PBE0-D3(BJ)": 90.5, "r²SCAN-D4": 62.1, "LC-ωPBE-D3(BJ)": 135.6, "ωB97M-V in C-PCM": 150.0}, {"member": "Ge(GeH₃)₃–H", "note": "Oxidation in one step. Its zero leaves out the coming together of HSO₅⁻ and H₃O⁺ from a dilute bath, whose free energy is +20 kJ/mol by ωB97M-V at 1 mol/L, from three waters round each. Its record lists a doubt.", "ωB97M-V": 114.9, "PBE0-D3(BJ)": 82.2, "r²SCAN-D4": 55.2, "LC-ωPBE-D3(BJ)": 126.0, "ωB97M-V in C-PCM": 148.4}], "agreement": {"margin": 4.0, "all methods": {"on_each_member's_sign": {"agree": 4, "disagree": 0}, "on_each_pair's_order": {"agree": 2, "disagree": 0, "too_close_to_tell": 4}}, "PBE0-D3(BJ) against ωB97M-V": {"on_each_member's_sign": {"agree": 4, "disagree": 0}, "on_each_pair's_order": {"agree": 5, "disagree": 0, "too_close_to_tell": 1}, "mean_difference": -33.7, "mean_absolute_difference_as_percent_of_the_mean_size": 27.2, "mean_absolute_difference_in_changes_between_members_as_percent_of_their_mean_size": 17.9}, "r²SCAN-D4 against ωB97M-V": {"on_each_member's_sign": {"agree": 4, "disagree": 0}, "on_each_pair's_order": {"agree": 4, "disagree": 0, "too_close_to_tell": 2}, "mean_difference": -62.6, "mean_absolute_difference_as_percent_of_the_mean_size": 50.6, "mean_absolute_difference_in_changes_between_members_as_percent_of_their_mean_size": 41.3}, "LC-ωPBE-D3(BJ) against ωB97M-V": {"on_each_member's_sign": {"agree": 4, "disagree": 0}, "on_each_pair's_order": {"agree": 5, "disagree": 0, "too_close_to_tell": 1}, "mean_difference": 13.0, "mean_absolute_difference_as_percent_of_the_mean_size": 10.5, "mean_absolute_difference_in_changes_between_members_as_percent_of_their_mean_size": 23.4}, "ωB97M-V in C-PCM against ωB97M-V": {"on_each_member's_sign": {"agree": 4, "disagree": 0}, "on_each_pair's_order": {"agree": 3, "disagree": 0, "too_close_to_tell": 3}, "mean_difference": 28.1, "mean_absolute_difference_as_percent_of_the_mean_size": 22.7, "mean_absolute_difference_in_changes_between_members_as_percent_of_their_mean_size": 64.1}}}, {"quantity": "the path's highest free energy above the separate reactants at 25 °C, in kJ/mol", "methods_and_checks": ["Each cluster is a free molecule, whose name gives the bond that breaks after a dash, or as atoms 1 and 2 of its SMILES, and one step's rate isn't a film's etch rate. The functionals' values are def2-TZVPD single points by PySCF 2.15.1, in SMD water unless another continuum is named, on B3LYP-D4's structures, which a learned potential proposed, and with B3LYP-D4's vibrations. Any CCSD(T) is Psi4 1.11's DLPNO, with MP2's correction to the basis limit and ωB97M-V's solvation. The separate reactants are the cluster alone, and the etchant with its waters, each at 1 mol/L but for water, which is pure. Every method's barrier is along the path whose top is the lowest found by ωB97M-V, though it may start from a minimum beside that path, and every method's highest free energy is on that same path, which needn't be the lowest by the other methods. These calculations missed their check against measurements. ωB97M-V's barriers are 13 kJ/mol (17%) off on average for molecules in water, and order 49 of 53 clearly different pairs rightly, but its differences are about as far off as the measured ones are large. Against films' etch rates it's 27 kJ/mol (30%) off for Si, Ge and their compounds, and 44 (54%) too low for metals' oxides. It orders only 24 of 35 clear pairs of films rightly, and wrongly makes nitride faster than silica in dilute HF, and Ge slower than Si in H₂O₂.", "In our oxidations by peroxides, ωB97M-V is on average 14 kJ/mol (about 12% of the barrier) above CCSD(T) at 100 highest saddles whose O–O is over 1.7 Å, by up to 49, but on average level with it at 292 shorter ones. So a barrier with a long O–O is probably too high, and its choice between two mechanisms with unlike O–O lengths is unreliable.", "The products' complex is the lowest oxidised form that was found, which may lie further steps beyond the last saddle.", "The etchant's parts start together, and the cost of bringing them together from a dilute bath is left out."], "members": [{"member": "GeH₃–H", "ωB97M-V": 132.0, "PBE0-D3(BJ)": 96.9, "r²SCAN-D4": 65.8, "LC-ωPBE-D3(BJ)": 147.0, "ωB97M-V in C-PCM": 154.8}, {"member": "GeH₂(GeH₃)–H", "ωB97M-V": 125.2, "PBE0-D3(BJ)": 90.7, "r²SCAN-D4": 61.7, "LC-ωPBE-D3(BJ)": 138.6, "ωB97M-V in C-PCM": 154.4}, {"member": "GeH(GeH₃)₂–H", "ωB97M-V": 123.0, "PBE0-D3(BJ)": 90.5, "r²SCAN-D4": 62.1, "LC-ωPBE-D3(BJ)": 135.6, "ωB97M-V in C-PCM": 150.0}, {"member": "Ge(GeH₃)₃–H", "ωB97M-V": 114.9, "PBE0-D3(BJ)": 82.2, "r²SCAN-D4": 55.2, "LC-ωPBE-D3(BJ)": 126.0, "ωB97M-V in C-PCM": 148.4}], "agreement": {"margin": 4.0, "all methods": {"on_each_member's_sign": {"agree": 4, "disagree": 0}, "on_each_pair's_order": {"agree": 2, "disagree": 0, "too_close_to_tell": 4}}, "PBE0-D3(BJ) against ωB97M-V": {"on_each_member's_sign": {"agree": 4, "disagree": 0}, "on_each_pair's_order": {"agree": 5, "disagree": 0, "too_close_to_tell": 1}, "mean_difference": -33.7, "mean_absolute_difference_as_percent_of_the_mean_size": 27.2, "mean_absolute_difference_in_changes_between_members_as_percent_of_their_mean_size": 17.9}, "r²SCAN-D4 against ωB97M-V": {"on_each_member's_sign": {"agree": 4, "disagree": 0}, "on_each_pair's_order": {"agree": 4, "disagree": 0, "too_close_to_tell": 2}, "mean_difference": -62.6, "mean_absolute_difference_as_percent_of_the_mean_size": 50.6, "mean_absolute_difference_in_changes_between_members_as_percent_of_their_mean_size": 41.3}, "LC-ωPBE-D3(BJ) against ωB97M-V": {"on_each_member's_sign": {"agree": 4, "disagree": 0}, "on_each_pair's_order": {"agree": 5, "disagree": 0, "too_close_to_tell": 1}, "mean_difference": 13.0, "mean_absolute_difference_as_percent_of_the_mean_size": 10.5, "mean_absolute_difference_in_changes_between_members_as_percent_of_their_mean_size": 23.4}, "ωB97M-V in C-PCM against ωB97M-V": {"on_each_member's_sign": {"agree": 4, "disagree": 0}, "on_each_pair's_order": {"agree": 3, "disagree": 0, "too_close_to_tell": 3}, "mean_difference": 28.1, "mean_absolute_difference_as_percent_of_the_mean_size": 22.7, "mean_absolute_difference_in_changes_between_members_as_percent_of_their_mean_size": 64.1}}}, {"quantity": "the free energy of the whole reaction with the neutral reagent, between separate molecules with no explicit water at 25 °C, in kJ/mol", "methods_and_checks": ["Each cluster is a free molecule, whose name gives the bond that breaks after a dash, or as atoms 1 and 2 of its SMILES, and one step's rate isn't a film's etch rate. The functionals' values are def2-TZVPD single points by PySCF 2.15.1, in SMD water unless another continuum is named, on B3LYP-D4's structures, which a learned potential proposed, and with B3LYP-D4's vibrations. Any CCSD(T) is Psi4 1.11's DLPNO, with MP2's correction to the basis limit and ωB97M-V's solvation. The separate reactants are the cluster alone, and the etchant with its waters, each at 1 mol/L but for water, which is pure.", "Against eight measured equilibria, ωB97M-V's net reactions are 28 kJ/mol (109%) too favourable for the four in which HF replaces a borate's OH, and 6 (47%) off on average for the rest."], "members": [{"member": "GeH₃–H", "ωB97M-V": -378.2, "PBE0-D3(BJ)": -373.1, "r²SCAN-D4": -365.7, "LC-ωPBE-D3(BJ)": -382.4, "CCSD(T)": -385.5, "ωB97M-V in C-PCM": -369.5}, {"member": "GeH₂(GeH₃)–H", "ωB97M-V": -375.6, "PBE0-D3(BJ)": -370.7, "r²SCAN-D4": -363.9, "LC-ωPBE-D3(BJ)": -379.7, "CCSD(T)": -382.8, "ωB97M-V in C-PCM": -366.4}, {"member": "GeH(GeH₃)₂–H", "ωB97M-V": -373.3, "PBE0-D3(BJ)": -368.8, "r²SCAN-D4": -362.7, "LC-ωPBE-D3(BJ)": -377.1, "CCSD(T)": -380.6, "ωB97M-V in C-PCM": -363.7}, {"member": "Ge(GeH₃)₃–H", "ωB97M-V": -370.5, "PBE0-D3(BJ)": -365.7, "r²SCAN-D4": -360.1, "LC-ωPBE-D3(BJ)": -373.9, "CCSD(T)": -377.6, "ωB97M-V in C-PCM": -361.0}], "agreement": {"margin": 4.0, "all methods": {"on_each_member's_sign": {"agree": 4, "disagree": 0}, "on_each_pair's_order": {"agree": 1, "disagree": 0, "too_close_to_tell": 5}}, "PBE0-D3(BJ) against ωB97M-V": {"on_each_member's_sign": {"agree": 4, "disagree": 0}, "on_each_pair's_order": {"agree": 3, "disagree": 0, "too_close_to_tell": 3}, "mean_difference": 4.83, "mean_absolute_difference_as_percent_of_the_mean_size": 1.3, "mean_absolute_difference_in_changes_between_members_as_percent_of_their_mean_size": 7.5}, "r²SCAN-D4 against ωB97M-V": {"on_each_member's_sign": {"agree": 4, "disagree": 0}, "on_each_pair's_order": {"agree": 1, "disagree": 0, "too_close_to_tell": 5}, "mean_difference": 11.3, "mean_absolute_difference_as_percent_of_the_mean_size": 3.0, "mean_absolute_difference_in_changes_between_members_as_percent_of_their_mean_size": 29.1}, "LC-ωPBE-D3(BJ) against ωB97M-V": {"on_each_member's_sign": {"agree": 4, "disagree": 0}, "on_each_pair's_order": {"agree": 3, "disagree": 0, "too_close_to_tell": 3}, "mean_difference": -3.87, "mean_absolute_difference_as_percent_of_the_mean_size": 1.0, "mean_absolute_difference_in_changes_between_members_as_percent_of_their_mean_size": 10.6}, "CCSD(T) against ωB97M-V": {"on_each_member's_sign": {"agree": 4, "disagree": 0}, "on_each_pair's_order": {"agree": 3, "disagree": 0, "too_close_to_tell": 3}, "mean_difference": -7.23, "mean_absolute_difference_as_percent_of_the_mean_size": 1.9, "mean_absolute_difference_in_changes_between_members_as_percent_of_their_mean_size": 2.8}, "ωB97M-V in C-PCM against ωB97M-V": {"on_each_member's_sign": {"agree": 4, "disagree": 0}, "on_each_pair's_order": {"agree": 3, "disagree": 0, "too_close_to_tell": 3}, "mean_difference": 9.25, "mean_absolute_difference_as_percent_of_the_mean_size": 2.5, "mean_absolute_difference_in_changes_between_members_as_percent_of_their_mean_size": 11.8}}}]}